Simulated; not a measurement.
{"formula": "C26H38N2", "space_group": "P-1", "property": "electric field gradients and quadrupole couplings", "method": {"name": "r²SCAN+rVV10", "program": "dft", "known_error": "In our tests on 74 crystals, 83 quadrupole couplings of various elements lay typically 10% from the measured ones, and within 25% four times in five, though small ones can be far off."}, "notes": ["The gradients are for atoms at rest. Vzz is the tensor's principal value of largest size. A coupling is the size of eQVzz/h, for the isotope's tabulated quadrupole moment Q (Stone, IAEA, INDC(NDS)-0833, 2021). A site's number counts its element's sites in the structure's order.", "Our tests had no ²H, and no ¹⁴N in a molecule. Where water or a CH₃, NH₃ or NH₄ group turns, a measured coupling is an average, and can be far smaller.", "The remaining notes are on the crystal's structure and ground state.", "In a crystal of molecules, the gap in r²SCAN+rVV10 was typically 35 to 45% narrower than by G₀W₀ in our tests."], "values": {"sites": {"C1": {"Vzz_1e21_V_per_m2": 0.66, "asymmetry": 0.21}, "C2": {"Vzz_1e21_V_per_m2": 0.48, "asymmetry": 0.77}, "C3": {"Vzz_1e21_V_per_m2": 0.3, "asymmetry": 0.48}, "C4": {"Vzz_1e21_V_per_m2": 2.65, "asymmetry": 0.14}, "C5": {"Vzz_1e21_V_per_m2": 2.94, "asymmetry": 0.24}, "C6": {"Vzz_1e21_V_per_m2": 2.76, "asymmetry": 0.26}, "C7": {"Vzz_1e21_V_per_m2": 1.89, "asymmetry": 0.27}, "C8": {"Vzz_1e21_V_per_m2": 0.52, "asymmetry": 0.24}, "C9": {"Vzz_1e21_V_per_m2": 1.95, "asymmetry": 0.4}, "C10": {"Vzz_1e21_V_per_m2": 2.76, "asymmetry": 0.14}, "C11": {"Vzz_1e21_V_per_m2": 1.92, "asymmetry": 0.4}, "C12": {"Vzz_1e21_V_per_m2": 2.66, "asymmetry": 0.38}, "C13": {"Vzz_1e21_V_per_m2": 2.87, "asymmetry": 0.2}, "H1": {"Vzz_1e21_V_per_m2": 2.78, "asymmetry": 0.02, "isotope": "2H", "quadrupole_coupling_size_MHz": 0.192, "highest_NQR_line_MHz": 0.145}, "H2": {"Vzz_1e21_V_per_m2": 2.91, "asymmetry": 0.07, "isotope": "2H", "quadrupole_coupling_size_MHz": 0.201, "highest_NQR_line_MHz": 0.154}, "H3": {"Vzz_1e21_V_per_m2": 2.81, "asymmetry": 0.04, "isotope": "2H", "quadrupole_coupling_size_MHz": 0.194, "highest_NQR_line_MHz": 0.147}, "H4": {"Vzz_1e21_V_per_m2": 2.78, "asymmetry": 0.02, "isotope": "2H", "quadrupole_coupling_size_MHz": 0.192, "highest_NQR_line_MHz": 0.145}, "H5": {"Vzz_1e21_V_per_m2": 2.79, "asymmetry": 0.03, "isotope": "2H", "quadrupole_coupling_size_MHz": 0.193, "highest_NQR_line_MHz": 0.146}, "H6": {"Vzz_1e21_V_per_m2": 2.77, "asymmetry": 0.03, "isotope": "2H", "quadrupole_coupling_size_MHz": 0.192, "highest_NQR_line_MHz": 0.145}, "H7": {"Vzz_1e21_V_per_m2": 2.72, "asymmetry": 0.05, "isotope": "2H", "quadrupole_coupling_size_MHz": 0.188, "highest_NQR_line_MHz": 0.143}, "H8": {"Vzz_1e21_V_per_m2": 2.77, "asymmetry": 0.01, "isotope": "2H", "quadrupole_coupling_size_MHz": 0.191, "highest_NQR_line_MHz": 0.144}, "H9": {"Vzz_1e21_V_per_m2": 2.87, "asymmetry": 0.07, "isotope": "2H", "quadrupole_coupling_size_MHz": 0.198, "highest_NQR_line_MHz": 0.152}, "H10": {"Vzz_1e21_V_per_m2": 2.72, "asymmetry": 0.04, "isotope": "2H", "quadrupole_coupling_size_MHz": 0.188, "highest_NQR_line_MHz": 0.143}, "H11": {"Vzz_1e21_V_per_m2": 2.79, "asymmetry": 0.03, "isotope": "2H", "quadrupole_coupling_size_MHz": 0.193, "highest_NQR_line_MHz": 0.146}, "H12": {"Vzz_1e21_V_per_m2": 2.69, "asymmetry": 0.04, "isotope": "2H", "quadrupole_coupling_size_MHz": 0.186, "highest_NQR_line_MHz": 0.141}, "H13": {"Vzz_1e21_V_per_m2": 2.52, "asymmetry": 0.06, "isotope": "2H", "quadrupole_coupling_size_MHz": 0.174, "highest_NQR_line_MHz": 0.133}, "H14": {"Vzz_1e21_V_per_m2": 2.52, "asymmetry": 0.06, "isotope": "2H", "quadrupole_coupling_size_MHz": 0.174, "highest_NQR_line_MHz": 0.133}, "H15": {"Vzz_1e21_V_per_m2": 2.86, "asymmetry": 0.06, "isotope": "2H", "quadrupole_coupling_size_MHz": 0.198, "highest_NQR_line_MHz": 0.151}, "H16": {"Vzz_1e21_V_per_m2": 2.8, "asymmetry": 0.03, "isotope": "2H", "quadrupole_coupling_size_MHz": 0.194, "highest_NQR_line_MHz": 0.147}, "H17": {"Vzz_1e21_V_per_m2": 2.81, "asymmetry": 0.04, "isotope": "2H", "quadrupole_coupling_size_MHz": 0.194, "highest_NQR_line_MHz": 0.147}, "H18": {"Vzz_1e21_V_per_m2": 2.86, "asymmetry": 0.06, "isotope": "2H", "quadrupole_coupling_size_MHz": 0.197, "highest_NQR_line_MHz": 0.151}, "H19": {"Vzz_1e21_V_per_m2": 2.52, "asymmetry": 0.04, "isotope": "2H", "quadrupole_coupling_size_MHz": 0.174, "highest_NQR_line_MHz": 0.132}, "N": {"Vzz_1e21_V_per_m2": -10.9, "asymmetry": 0.05, "Vzz_axis": "at 71° to its shortest bond (to C)", "isotope": "14N", "quadrupole_coupling_size_MHz": 5.41, "highest_NQR_line_MHz": 4.12}}}, "structure": {"cell": {"a": 6.066, "b": 9.256, "c": 10.55, "alpha": 113.83, "beta": 93.34, "gamma": 96.09}, "sites": [["C", "2i", 0.0154, 0.1247, 0.2237], ["C", "2i", 0.0442, 0.5942, 0.7184], ["C", "2i", 0.1288, 0.2906, 0.245], ["C", "2i", 0.1555, 0.3454, 0.026], ["C", "2i", 0.235, 0.2793, 0.1143], ["C", "2i", 0.2636, 0.3386, 0.9112], ["C", "2i", 0.294, 0.898, 0.4565], ["C", "2i", 0.31, 0.3516, 0.3696], ["C", "2i", 0.323, 0.0622, 0.5758], ["C", "2i", 0.422, 0.2006, 0.0797], ["C", "2i", 0.421, 0.737, 0.239], ["C", "2i", 0.4538, 0.265, 0.8803], ["C", "2i", 0.4706, 0.8061, 0.0346], ["H", "2i", 0.0316, 0.5271, 0.3026], ["H", "2i", 0.0088, 0.4049, 0.047], ["H", "2i", 0.07, 0.8649, 0.6852], ["H", "2i", 0.1079, 0.9277, 0.8683], ["H", "2i", 0.1135, 0.5909, 0.6241], ["H", "2i", 0.1375, 0.0427, 0.2126], ["H", "2i", 0.124, 0.8685, 0.4039], ["H", "2i", 0.183, 0.6306, 0.8003], ["H", "2i", 0.202, 0.3944, 0.8459], ["H", "2i", 0.2094, 0.0638, 0.6527], ["H", "2i", 0.2344, 0.362, 0.464], ["H", "2i", 0.2424, 0.7037, 0.203], ["H", "2i", 0.2806, 0.1497, 0.5347], ["H", "2i", 0.3192, 0.8082, 0.4985], ["H", "2i", 0.3226, 0.8645, 0.0568], ["H", "2i", 0.395, 0.4692, 0.387], ["H", "2i", 0.4348, 0.2712, 0.355], ["H", "2i", 0.4878, 0.1457, 0.1444], ["H", "2i", 0.4718, 0.6457, 0.2731], ["N", "2i", 0.4495, 0.8941, 0.3555]], "relaxed_in": "r²SCAN+rVV10", "starting_structure": "a measured one from the Crystallography Open Database"}, "ground_state": {"method": "r²SCAN+rVV10", "program": "dft", "energy_above_hull_meV_per_atom": 104, "magnetic_order": "none"}, "notes_on_the_results": {"notes": ["By Löwdin's projections, N's p orbital along the axis of Vzz holds 1.68 electrons, and the two across it 1.12 each on average. These counts move charge from anions to cations, so they compare only between sites with like neighbours, and to about 0.03 electron. In our tests such counts followed large changes of a gradient, but not always those of about 10%.", "The remaining notes are on the crystal's structure and ground state.", "Its volume ends 6% smaller than in the measured structure from which it began. The calculation leaves out thermal and zero-point expansion."]}, "run_times": {"this_property": ["r²SCAN+rVV10 single point with electric field gradients (66 atoms, 84 k-points): 20 s on 16 vCPUs (Intel Xeon).", "r²SCAN+rVV10 single point (66 atoms, 84 k-points): 32 s on 16 vCPUs (Intel Xeon).", "Together these used 14 vCPU-minutes."]}}